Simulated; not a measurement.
{"title": "Dissociative adsorption, on bare RuO₂(110): TiCl₄ dissociates at its bond to Cl", "sort": "dissociative adsorption", "process": "Steps of this sort occur in chemical vapour and atomic layer deposition. These molecules and this surface are one of many combinations that were calculated for comparison, and need not be a working process.", "equation": "TiCl₄ → TiCl₃* + Cl*", "notation": "A star marks what is bound to the surface.", "surface": "bare RuO₂(110)", "molecules": ["TiCl₄, titanium tetrachloride"], "series": [{"series": "on several surfaces: TiCl₄ dissociates at its bond to Cl", "what_changes": "the surface", "here": "bare RuO₂(110)"}, {"series": "on bare RuO₂(110): MCl₄ dissociates at its bond to Cl", "what_changes": "the central atom M", "here": "Ti"}, {"series": "on bare RuO₂(110): TiL₄ dissociates at its bond to L", "what_changes": "the ligand L", "here": "Cl"}], "method": {"slab": "The slab was cut from the bulk crystal, with 3 trilayers. The lowest is held at the bulk's places. The cell has r²SCAN+rVV10's own lattice constants. For this record DFT relaxed all but the 36 held atoms of the slab's 108 (Ru₃₆O₇₂), in a periodic cell of 11.25 by 11.25 Å at 112° (1.18 nm²) that is 27.5 Å high.", "dft": "Plane-wave PAW DFT in our DFT code, with a cutoff of 540 eV (around which the plane waves fade out), a 3×3 mesh of k-points centred on Γ, Gaussian smearing of 0.2 eV and a dipole correction. Each gas is one molecule in a box, at the same cutoff. Structures were converged on r²SCAN+rVV10's own forces, to 0.03 eV/Å unless a doubt says otherwise, by our optimiser, in which a learned potential only chooses the next point. Each energy is then a single point with a search for lower electronic states, magnetic ones included. That search keeps the metal's magnetic order.", "search": "Paths were searched with the potential PET-MAD (PET-MAD-S 1.6, learned from r²SCAN without spin), with D3(BJ) added. From 10 choices of reacting atoms it relaxed 214 poses with the bonds half made, tried to climb from 42 of them to saddles, and drove the bonds from 20 other starts, and found 22 paths, repeats included. The choices were of these sorts: with the molecule's Ti brought to an O atom bonded to two Ru, and its Cl to a Ru atom bonded to five O; with the molecule's Ti brought to an O atom bonded to three Ru, and its Cl to a Ru atom bonded to five O; over one Ru atom; with the molecule's Ti brought to a Ru atom bonded to five O, and its Cl to a Ru atom bonded to five O; with only the ligand brought to a Ru atom bonded to five O. A second learned potential made 170 further searches for saddles and relaxed 200 poses of the adsorbed gas. 9 of the lowest paths were then tried in DFT. The record gives one that runs downhill from the gas if there is one, and otherwise the lowest, preferring those without side reactions. Each saddle has a negative curvature in DFT, and was followed down on both sides. A lower path, or another reaction altogether, may exist. Any barrier between the gas and the path's start wasn't searched for in DFT.", "zero_point_terms": "They are harmonic, from the vibrations of 15 atoms at and around the reacting bonds, with all the others held. Each is for r²SCAN+rVV10's own states, and needn't suit a method whose value is between others.", "warnings": "The optimiser's points go through the program's interface for dynamics, which can warn of a trajectory's energy whenever the search jumps to an unrelated structure. A real change of electronic state at a given structure shows against its single point, and is then listed as a doubt."}, "known_errors": ["This sort of step missed our check against measurements. Against 10 barriers from the gas to the dissociation of H₂, CH₄ and NH₃ on elemental metals, derived from experiments, r²SCAN+rVV10 was off by 0.34 eV on average (55% of their mean size), and too low in 9. Of 24 differences over 0.3 eV between those cases, r²SCAN+rVV10 had the right sign in 24, and was off by 0.26 eV (35%) on average. Most of the references are for a rigid face, where ours relaxes. That of H₂ on Ru is on the way in from the gas, where ours is a later saddle. No precursor was checked.", "In 97 random steps of this kind, searched with one potential, a second search with twice the tries found a path more than 0.1 eV lower, or one with no barrier, in 16, where barriers averaged 0.9 eV. Three slower ones hadn't ended, and neither search can find a mechanism that wasn't among its routes.", "On our structures, mostly of non-metals, VASP's single points repeated 133 of r²SCAN+rVV10's barriers to 0.008 eV on average (1% of their mean size), and 159 reaction energies to 0.012 eV (1%). A finer k-mesh moved such values by under 0.01 eV on average (under 1%), and by 0.17 eV at most.", "Energies are electronic ones, extrapolated to no smearing, with no zero-point, thermal or entropy terms and no spin–orbit coupling. They hold for this slab and coverage, and the slab's size wasn't varied for this case."], "doubts": ["Some of these results are doubtful; see the notes after them."], "reacting_bonds": {"site_and_mechanism": "with the molecule's Ti brought to a Ru atom bonded to five O, and its Cl to a Ru atom bonded to five O (as the search began, since a pair that it drew together doesn't meet on the path)", "bonds_to_break": ["Ti109–Cl110"], "pairs_that_the_search_drew_together": ["Ti109–Ru81", "Cl110–Ru79"]}, "outcome": "One saddle was found on the path.", "values": [{"quantity": "barrier", "definition": "The energy of the saddle less that of the path's start.", "eV": {"r²SCAN+rVV10": 0.1, "rev-vdW-DF2": 0.12, "RPBE": 0.29}, "agreement": "The slab's 2 methods with dispersion span 0.02 eV.", "zero_point_term_to_add_eV": {"r²SCAN+rVV10": 0.0}}, {"quantity": "saddle's energy from the gas", "definition": "The energy of the saddle less that of the reactants apart. It's negative where the saddle lies below the gas's level.", "eV": {"r²SCAN+rVV10": -1.27, "rev-vdW-DF2": -1.14, "RPBE": 0.37}, "zero_point_term_to_add_eV": {"r²SCAN+rVV10": 0.04}}, {"quantity": "reverse barrier, with further reactions", "definition": "The energy of the saddle less that of the path's end. In RPBE, another of the path's saddles or minima gives a larger value, which is the one given. It isn't that of the equation as written, since other bonds have changed too (in the path's end, Ru81–Cl111, O94–Ti109, O106–Ti109 and O107–Ti109 formed, and Ti109–Cl111 parted).", "eV": {"r²SCAN+rVV10": 2.09, "rev-vdW-DF2": 1.83, "RPBE": 1.39}, "agreement": "The slab's 2 methods with dispersion span 0.26 eV, or 12% of r²SCAN+rVV10's value.", "zero_point_term_to_add_eV": {"r²SCAN+rVV10": -0.01}}, {"quantity": "largest rise", "definition": "Each method's own largest rise from one state to a later one, between the reactants and the products, among the states that it calculated. In r²SCAN+rVV10 it's from the path's start to the saddle.", "eV": {"r²SCAN+rVV10": 0.1, "rev-vdW-DF2": 0.12, "RPBE": 0.37}, "agreement": "The slab's 2 methods with dispersion span 0.02 eV.", "zero_point_term_to_add_eV": {"r²SCAN+rVV10": 0.0}}, {"quantity": "adsorption energy", "definition": "The energy of the path's start less that of the reactants apart. It's negative where the gas binds, before it reacts. Only places near the reacting sites were searched.", "eV": {"r²SCAN+rVV10": -1.36, "rev-vdW-DF2": -1.26, "RPBE": 0.08}, "zero_point_term_to_add_eV": {"r²SCAN+rVV10": 0.04}}, {"quantity": "reaction energy, with further reactions", "definition": "The energy of the path's end less that of the reactants apart. It's negative where the step releases energy. The product is the minimum in which this path ends, and may not be the lowest. It isn't that of the equation as written, since other bonds have changed too (in the path's end, Ru81–Cl111, O94–Ti109, O106–Ti109 and O107–Ti109 formed, and Ti109–Cl111 parted).", "eV": {"r²SCAN+rVV10": -3.36, "rev-vdW-DF2": -2.98, "RPBE": -0.97}, "zero_point_term_to_add_eV": {"r²SCAN+rVV10": 0.05}}, {"quantity": "reaction energy to the lowest product found", "definition": "The same equation's energy, to the lowest product of a separate search over sites and conformers, which a learned potential proposed and DFT relaxed. No path to that product was calculated. This case's series take this value. Its route or site, before it relaxed: with only the ligand brought to a Ru atom bonded to five O. In it Ru82 is bonded to O102, O70, O94, O99, O92 and Cl110; Ti109 is bonded to O106, O107, Cl113, O100, Cl111 and Cl112; Cl110 is bonded to Ru82.", "eV": {"r²SCAN+rVV10": -4.05, "rev-vdW-DF2": -3.75, "RPBE": -1.64}}], "rate_constants": {"about": "log₁₀ of rates in s⁻¹ over one saddle at one site, by harmonic transition-state theory. Each takes its method's energies, and r²SCAN+rVV10's quantum vibrations of the atoms that the zero-point terms cover, with those under 50 cm⁻¹ raised to that. The spread is that of the methods with dispersion. It isn't the whole error, since tunnelling, other paths, anharmonic motion and the other atoms' entropy are left out. None is given where a barrier is too low for the theory, or from a molecule that the method binds by under 3kT. They haven't been checked against measurements, and aren't rates of growth or etching.", "tables": [{"of": "From the path's start over the saddle. The molecule can desorb instead, so this doesn't rank gases by how readily they react.", "rates": [{"celsius": 100, "log10_per_second": {"r²SCAN+rVV10": 10.5, "rev-vdW-DF2": 10.1, "RPBE": null}, "spread_in_decades": 0.4}, {"celsius": 200, "log10_per_second": {"r²SCAN+rVV10": 10.7, "rev-vdW-DF2": 10.5, "RPBE": null}, "spread_in_decades": 0.2}, {"celsius": 300, "log10_per_second": {"r²SCAN+rVV10": 10.9, "rev-vdW-DF2": 10.7, "RPBE": null}, "spread_in_decades": 0.2}, {"celsius": 400, "log10_per_second": {"r²SCAN+rVV10": 11.1, "rev-vdW-DF2": 10.9, "RPBE": null}, "spread_in_decades": 0.2}]}]}, "notes": ["Where two minima follow each other on the path, the saddle between them wasn't located. They can differ in conformation or in bonding.", "In the potential, 8 of the 22 paths that were found reached the product with no saddle.", "In rev-vdW-DF2 the atoms' moments differ much from r²SCAN+rVV10's in the surface before the step, the path's start, the saddle, intermediate 1 and the path's end.", "In RPBE the atoms' moments differ much from r²SCAN+rVV10's in the surface before the step, the path's start, the saddle, intermediate 1 and the path's end."], "states": {"about": "All of these are r²SCAN+rVV10's, unless a key names another method. An atom's number is its place in the cell, and a bonded neighbour is any atom within about 1.3 times the sum of the covalent radii, which at a saddle can be a mere contact. Energies count from the surface before the step, with any arriving gas far away. An imaginary wavenumber is from DFT's curvature along a direction that the optimiser's model gave, so its size is a lower limit. Atoms' moments are Hirshfeld's. Where a molecule has no bound empty level, its LUMO is a state of its box. A d band's centre is taken from 10 eV below the Fermi level to 5 eV above. The dipole is the whole cell's, and is positive where its positive end is on top.", "in_order": [{"state": "the surface before the step", "is": "a minimum", "bonded_neighbours_Å": {"Ru79": "O67 1.85, O93 1.97, O91 1.97, O101 1.97, O100 1.97", "Ru81": "O69 1.85, O100 1.97, O98 1.97, O96 1.97, O93 1.97"}, "bader_charges_e": {"Ru79": 1.73, "Ru81": 1.73}, "moments_muB": {"cell": 10.12, "Ru79": -0.88, "Ru81": -0.88}, "work_function_eV": 5.67, "d_band_centres_from_the_fermi_level_eV": {"Ru79": -1.42, "Ru81": -1.42}, "cell's_moment_by_method_muB": {"r²SCAN+rVV10": 10.1, "rev-vdW-DF2": 6.4, "RPBE": 7.6}, "dipole_e_Å": 0.07}, {"state": "the arriving gas", "is": "a molecule of TiCl₄", "lengths_Å": {"Ti109–Cl110": 2.17}, "bonded_neighbours_Å": {"Ti109": "Cl113 2.17, Cl110 2.17, Cl111 2.17, Cl112 2.17", "Cl110": "Ti109 2.17"}, "bader_charges_e": {"Ti109": 2.03, "Cl110": -0.51}, "homo_lumo_gap_eV": {"r²SCAN+rVV10": 4.07}}, {"state": "the path's start", "is": "a minimum", "energy_eV": -1.36, "lengths_Å": {"Ti109–Cl110": 2.23, "Ti109–Ru81": 4.05, "Cl110–Ru79": 2.54}, "bonded_neighbours_Å": {"Ru79": "O67 1.89, O93 1.97, O100 1.98, O101 1.98, O91 1.99, Cl110 2.54", "Ru81": "O69 1.89, O93 1.97, O100 1.98, O98 1.98, O96 1.99, Cl111 2.54", "Ti109": "Cl113 2.16, Cl112 2.17, Cl111 2.23, Cl110 2.23", "Cl110": "Ti109 2.23, Ru79 2.54"}, "bader_charges_e": {"Ru79": 1.72, "Ru81": 1.72, "Ti109": 1.99, "Cl110": -0.52, "sum over the atoms from the gas": -0.02}, "moments_muB": {"cell": 10.41, "Ru79": -0.77, "Ru81": -0.77, "Ti109": 0.2, "Cl110": 0.0}, "work_function_eV": 5.31, "dipole_e_Å": 0.32, "other_bonds_since_the_reactants": "Ru81–Cl111 formed"}, {"state": "the saddle", "is": "a saddle", "energy_eV": -1.27, "lengths_Å": {"Ti109–Cl110": 2.27, "Ti109–Ru81": 3.85, "Cl110–Ru79": 2.51}, "imaginary_wavenumber_per_cm": 48, "bonded_neighbours_Å": {"Ru79": "O67 1.89, O93 1.98, O91 1.98, O100 1.98, O101 1.98, Cl110 2.51", "Ru81": "O69 1.89, O93 1.98, O96 1.98, O98 1.98, O100 1.98, Cl111 2.51", "Ti109": "Cl112 2.17, Cl113 2.18, Cl111 2.27, Cl110 2.27", "Cl110": "Ti109 2.27, Ru79 2.51"}, "bader_charges_e": {"Ru79": 1.73, "Ru81": 1.73, "Ti109": 2.02, "Cl110": -0.52, "sum over the atoms from the gas": 0.06}, "moments_muB": {"cell": 9.96, "Ru79": -0.8, "Ru81": -0.8, "Ti109": -0.1, "Cl110": 0.0}, "work_function_eV": 5.54, "dipole_e_Å": 0.16, "other_bonds_since_the_reactants": "Ru81–Cl111 formed"}, {"state": "intermediate 1", "is": "a minimum", "energy_eV": -3.23, "lengths_Å": {"Ti109–Cl110": 3.98, "Ti109–Ru81": 4.59, "Cl110–Ru79": 2.26}, "bonded_neighbours_Å": {"Ru79": "O67 1.97, O93 1.98, O91 1.98, O100 1.99, O101 2.00, Cl110 2.26", "Ru81": "O69 1.97, O93 1.98, O96 1.98, O100 1.99, O98 2.00, Cl111 2.26", "Ti109": "O107 1.84, O106 1.84, Cl112 2.18, Cl113 2.27", "Cl110": "Ru79 2.26"}, "bader_charges_e": {"Ru79": 1.81, "Ru81": 1.81, "Ti109": 2.1, "Cl110": -0.4, "sum over the atoms from the gas": 0.19}, "moments_muB": {"cell": 8.08, "Ru79": -1.14, "Ru81": -1.14, "Ti109": 0.0, "Cl110": -0.2}, "work_function_eV": 6.41, "dipole_e_Å": -0.4, "other_bonds_since_the_reactants": "Ru81–Cl111, O106–Ti109 and O107–Ti109 formed, and Ti109–Cl111 parted"}, {"state": "the path's end", "is": "a minimum", "energy_eV": -3.36, "lengths_Å": {"Ti109–Cl110": 4.41, "Ti109–Ru81": 4.8, "Cl110–Ru79": 2.26}, "bonded_neighbours_Å": {"Ru79": "O100 1.97, O91 1.97, O67 1.97, O93 1.98, O101 2.00, Cl110 2.26", "Ru81": "O69 1.97, O100 1.97, O96 1.97, O93 1.98, O98 2.00, Cl111 2.26", "Ti109": "O106 1.82, O107 1.91, O94 2.22, Cl112 2.19, Cl113 2.41", "Cl110": "Ru79 2.26"}, "bader_charges_e": {"Ru79": 1.81, "Ru81": 1.82, "Ti109": 2.09, "Cl110": -0.39, "sum over the atoms from the gas": 0.24}, "moments_muB": {"cell": 7.99, "Ru79": -1.12, "Ru81": -1.13, "Ti109": -0.01, "Cl110": -0.22}, "work_function_eV": 6.5, "dipole_e_Å": -0.46, "other_bonds_since_the_reactants": "Ru81–Cl111, Ru82–Cl113, O94–Ti109, O106–Ti109 and O107–Ti109 formed, and Ti109–Cl111 parted"}]}, "structures": {"about": "Positions in Å of the reacting groups and the atoms that hold them, with the vacuum along +z. The slab is periodic in its plane, so two bonded atoms may be printed a cell apart. The minima and saddles are r²SCAN+rVV10's.", "the path's start": "O67 7.89 6.10 11.59; O69 5.32 7.84 11.59; Ru79 7.89 6.10 13.48; Ru81 5.31 7.85 13.48; Ru82 1.78 2.61 13.42; O91 9.87 6.22 13.56; O93 7.28 7.97 13.58; O94 3.74 2.74 13.61; O96 4.69 9.73 13.57; O98 3.33 7.73 13.57; O100 5.92 5.97 13.59; O101 8.51 4.21 13.57; O106 3.55 5.24 14.77; O107 6.13 3.50 14.77; Ti109 6.30 6.53 17.18; Cl110 8.12 5.99 16.00; Cl111 5.13 8.02 16.01; Cl112 6.97 7.51 18.99; Cl113 5.12 4.79 17.67", "the saddle": "O67 7.89 6.10 11.59; O69 5.32 7.84 11.59; Ru79 7.89 6.08 13.48; Ru81 5.30 7.84 13.48; Ru82 1.77 2.60 13.42; O91 9.86 6.20 13.58; O93 7.27 7.96 13.60; O94 3.73 2.74 13.61; O96 4.68 9.72 13.58; O98 3.32 7.72 13.54; O100 5.91 5.95 13.58; O101 8.52 4.20 13.54; O106 3.57 5.27 14.76; O107 6.14 3.52 14.76; Ti109 5.86 5.88 16.76; Cl110 7.99 5.87 15.98; Cl111 5.06 7.86 15.98; Cl112 6.35 6.62 18.74; Cl113 4.68 4.15 17.36", "the path's end": "O67 7.89 6.09 11.62; O69 5.31 7.84 11.62; Ru79 7.89 6.08 13.59; Ru81 5.31 7.84 13.59; Ru82 1.77 2.59 13.54; O91 9.86 6.20 13.56; O93 7.28 7.97 13.59; O94 3.77 2.74 13.70; O96 4.70 9.71 13.55; O98 3.31 7.68 13.54; O100 5.92 5.96 13.55; O101 8.48 4.17 13.56; O106 3.54 5.13 14.84; O107 5.92 3.37 14.88; Ti109 4.21 3.66 15.67; Cl110 7.94 6.00 15.85; Cl111 5.20 7.87 15.85; Cl112 4.68 4.06 17.78; Cl113 2.09 2.55 15.99"}, "notes_on_the_results": {"doubts": ["This slab's lowest state is magnetic in r²SCAN+rVV10, and more weakly so in RPBE, which wasn't checked against a measurement.", "By intermediate 1, Ru81–Cl111, O106–Ti109 and O107–Ti109 formed, and Ti109–Cl111 parted too. The equation doesn't show that, and the energies include it.", "By the path's end, O94–Ti109 formed too. The equation doesn't show that, and the energies include it.", "One of the potential's lowest adsorbed complexes reacted as DFT relaxed it, by this step or another, so there may be a way with no barrier, or a deeper well before the saddle.", "At the saddle none of the step's own bonds is clearly forming or breaking: each is either well beyond a bond's length or little changed by the unstable mode, in which Ti109 moves most. So it's either a very loose saddle or that of another motion on the way, such as a group's turning. Values that rest on it are this path's, and a better path may lie lower."]}, "run_times": ["search for the step's paths with the learned potential PET-MAD and D3(BJ) (113 atoms): 5,353 s on 16 vCPUs (AMD EPYC).", "first guesses at the step's saddles with the learned potential PET-MAD and D3(BJ) (113 atoms): 398 s on 16 vCPUs (AMD EPYC).", "searches for saddles and their ends with a learned potential, and not DFT, 3 runs (113 atoms): 55 to 206 s each on one shared H100.", "turning groups about their bonds, with no energies: 2 s on 4 vCPUs (AMD EPYC).", "relaxations with a learned potential, and not DFT, 2 runs (113 atoms): 30 to 31 s each on one shared H100.", "checks of the proposed structures with the learned potential PET-MAD and D3(BJ), 2 runs (113 atoms): 24 to 105 s each on 8 vCPUs (AMD EPYC, Intel Xeon).", "r²SCAN+rVV10 relaxation in our DFT code, with the learned potential PET-MAD choosing the steps, 7 runs (108 to 113 atoms): 560 to 2,463 s each on 32 vCPUs (AMD EPYC, Intel Xeon).", "r²SCAN+rVV10 single point in our DFT code, with a search for lower electronic states, 11 runs (108 to 113 atoms): 340 to 1,134 s each on 32 vCPUs (AMD EPYC, AMD EPYC 9755, Intel Xeon).", "r²SCAN+rVV10 relaxation of a molecule in our DFT code, with the learned potential PET-MAD choosing the steps (5 atoms): 19 s on 8 vCPUs (AMD EPYC).", "r²SCAN+rVV10 single point of a molecule in our DFT code, with a search for lower electronic states (5 atoms): 27 s on 8 vCPUs (AMD EPYC).", "r²SCAN+rVV10 search for saddles and their ends in our DFT code, with the learned potential PET-MAD choosing the steps (113 atoms): 44,286 s on 32 vCPUs (AMD EPYC).", "search for the lowest product with the learned potential PET-MAD and D3(BJ) (113 atoms): 331 s on 16 vCPUs (AMD EPYC).", "rev-vdW-DF2 single point in our DFT code, with a search for lower electronic states, 2 runs (108 to 113 atoms): 544 to 579 s each on 32 vCPUs (AMD EPYC 9755).", "RPBE single point in our DFT code, with a search for lower electronic states, 2 runs (108 to 113 atoms): 446 to 705 s each on 32 vCPUs (AMD EPYC 9755).", "rev-vdW-DF2 single point of a molecule in our DFT code, with a search for lower electronic states (5 atoms): 17 s on 8 vCPUs (AMD EPYC).", "RPBE single point of a molecule in our DFT code, with a search for lower electronic states (5 atoms): 7 s on 8 vCPUs (AMD EPYC).", "rev-vdW-DF2 single points on 4 structures in our DFT code, with a search for lower electronic states (113 atoms): 1,059 s on 32 vCPUs (AMD EPYC).", "RPBE single points on 4 structures in our DFT code, with a search for lower electronic states (113 atoms): 1,842 s on 32 vCPUs (AMD EPYC 9755).", "r²SCAN+rVV10 force constants by finite differences in our DFT code, 5 runs (108 to 113 atoms): 2,942 to 8,350 s each on 32 vCPUs (AMD EPYC, AMD EPYC 9755, Intel Xeon, Intel Xeon 6975P-C).", "r²SCAN+rVV10 force constants by finite differences in our DFT code (5 atoms): 121 s on 8 vCPUs (AMD EPYC)."]}